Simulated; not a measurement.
{"formula": "V6Cr2Ga", "space_group": "C2/m", "property": "relaxed structure and formation energy", "method": {"name": "r²SCAN", "program": "dft", "known_error": "On magnetic metals in our tests, it missed measured formation enthalpies by 0.08 eV per atom and volumes by 2% on average. Its competing phases and elements may have used any of our builds. Put on one zero, their energies agreed within 0.13 meV per atom in nine of ten, but about one magnetic run in fifty ended in another state."}, "notes": ["A learned potential took the relaxation's first steps, and DFT finished it. No distortion of lower symmetry was looked for, except any that an order of spins or orbitals brings, so the crystal may be unstable against one.", "The hull is built from a list of measured and predicted phases of these elements, in the same method. Most of those were relaxed by a learned potential and then loosely by DFT, which in a few left the potential's cell as it was.", "In our tests the cohesive energies of 22 transition metals missed by 0.4 eV per atom on average, and a compound carries its elements' errors in proportion.", "The states at the Fermi level are averaged over about 0.1 eV.", "A label such as V1 counts that element's sites, in the structure's order.", "The formation energy is relative to bcc V, antiferromagnetic bcc Cr and α-Ga.", "Our list of phases has no other structure of this formula, so none was compared.", "r²SCAN puts the magnetic metals Cr, Fe and Co too low in energy beside many of their compounds, so one that has been made can seem unstable, most of all where that element is among its competing phases. In our tests, the formation energies of CoSb, Co₂P, Zr₂Co, HfCo₂, FeGe, FeSi and Cr₃Si lay about 0.1 to 0.2 eV per atom above measured ones, but those of Pt's alloys with Cr or Fe (CrPt₃, FePt, FePt₃ and Fe₃Pt) lay about as far below.", "r²SCAN can give a metal moments that are too large, or that the real one lacks, and can choose the wrong order."], "values": {"formation_energy_eV_per_atom": -0.032, "energy_above_hull_meV_per_atom": 96, "cohesive_energy_eV_per_atom": 4.24, "band_gap_eV": 0.0, "states_at_fermi_level_per_eV_per_atom": 0.88, "unenhanced_sommerfeld_coefficient_mJ_per_K2_per_mol_of_atoms": 2.07, "density_g_per_cm3": 6.64, "volume_Å3_per_atom": 13.33, "magnetic_order": "antiferromagnetic", "kind_of_order_is_decided_in_this_method": true, "net_moment_μB_per_formula_unit": 0.0, "dimensions_of_bonding": 3, "is_polar": false, "nearest_neighbours_Å": {"V–V": 2.47, "V–Cr": 2.52, "V–Ga": 2.62}, "neighbours": {"V1": "9 V at 2.47 to 2.99 Å, 4 Cr (1 at 2.56, 2 at 2.94 and 1 at 3.05 Å) and 1 Ga at 2.62 Å", "V2": "3 Cr at 2.58 Å, 9 V at 2.61 to 3.03 Å and 2 Ga at 2.96 Å", "V3": "8 V at 2.47 to 3.17 Å, 4 Cr (2 at 2.52 and 2 at 3.03 Å) and 2 Ga at 2.63 Å", "Cr": "11 V (6 at 2.52 to 2.58 and 5 at 2.94 to 3.05 Å), 1 Cr at 2.64 Å and 2 Ga at 2.65 and 2.99 Å", "Ga": "10 V (2 at 2.62, 4 at 2.63 and 4 at 2.96 Å) and 4 Cr (2 at 2.65 and 2 at 2.99 Å)"}, "lowest_mixture_of_other_formulas": [{"formula": "V7Ga", "space_group": "F4_132", "share_of_atoms": 0.667, "formation_energy_eV_per_atom": -0.147, "structure_is_from": "our own calculations"}, {"formula": "Cr", "share_of_atoms": 0.222}, {"formula": "V3Ga", "space_group": "Fm-3m", "share_of_atoms": 0.111, "formation_energy_eV_per_atom": -0.278, "structure_is_from": "our own calculations"}], "energy_above_that_mixture_meV_per_atom": 96}, "structure": {"cell": {"a": 12.258, "b": 4.199, "c": 4.996, "beta": 111.1}, "sites": [["V", "4i", 0.2255, 0, 0.106], ["V", "4i", 0.3361, 0, 0.6711], ["V", "4i", 0.4399, 0, 0.2329], ["Cr", "4i", 0.1142, 0, 0.5632], ["Ga", "2a", 0, 0, 0]], "relaxed_in": "r²SCAN", "before_relaxation": {"source": "a calculated one from the Alexandria database", "space_group": "C2/m", "cell": {"a": 12.398, "b": 4.204, "c": 4.865, "beta": 111.39}, "sites": [["V", "4i", 0.2229, 0, 0.1026], ["V", "4i", 0.3347, 0, 0.6641], ["V", "4i", 0.4434, 0, 0.2416], ["Cr", "4i", 0.1139, 0, 0.567], ["Ga", "2a", 0, 0, 0]]}}, "run_times": {"relaxation_and_ground_state": ["The learned potential PET-OMat, first guess at the structure, which DFT may not use (9 atoms): 9 s on 4 vCPUs (AMD EPYC).", "r²SCAN single point (9 atoms, 72 k-points, spin-polarised): 52 s on 4 vCPUs (AMD EPYC).", "r²SCAN single point, 2 runs (9 atoms, spin-polarised, light settings): 71 s (315 k-points) and 2.1 min (243 k-points) on 16 vCPUs (AMD EPYC).", "r²SCAN relaxation, 6 runs: from 18 s (9 atoms, 320 k-points, 8 steps) to 63 s (18 atoms, 168 k-points, spin-polarised, 8 steps) on 16 vCPUs (AMD EPYC), summing to 3.8 min.", "r²SCAN single point (9 atoms, 315 k-points, light settings): 11 s on 4 vCPUs (AMD EPYC).", "r²SCAN single point, 65 runs (spin-polarised): from 7 s (9 atoms, 360 k-points, light settings) to 34 s (18 atoms, 400 k-points) on 16 vCPUs (AMD EPYC), summing to 18 min.", "r²SCAN single point with band energies (18 atoms, 400 k-points, bands at 276 k-points, spin-polarised): 79 s on 16 vCPUs (AMD EPYC).", "Together these used 7.2 vCPU-hours."]}}